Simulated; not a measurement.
{"material": "amorphous Dy₀.₈Al₀.₂O₁.₅ on monolayer MoS₂", "family": "amorphous insulators on monolayer channels", "design": {"channel": "MoS2", "host": "Dy", "guest": "Al", "share": 0.2, "nitrogen": 0}, "what": "one periodic stack of amorphous Dy₀.₈Al₀.₂O₁.₅ and monolayer MoS₂, with two interfaces", "formula": "Al9Dy35Mo12H8O70S24", "method": "A stack is periodic, with one perfect trigonal prismatic sheet of 12 formula units between the two faces of a film of the insulator. The film was melted and quenched alone by the learned potential PET-MAD, with every mass set to 25 u, and four hydrogens on each face, which extra anions balance (two H₂O in an oxide). Restraints kept it within 21 Å, the anions apart, and each hydrogen on an anion near its face. That potential, with D3's dispersion, laid the sheet on the film and set the stack's height. Then r²SCAN+rVV10 relaxed its atoms for up to about eight steps at Γ, and r²SCAN at one other k-point lined up the sheet and the film's middle by the potentials at their atoms. The insulator's edges are medians over 6 cells of the glass alone, which PET-MAD quenched and r²SCAN relaxed. They are from PBE0 with 1/ε∞ of exact exchange, in one snapshot of PET-MAD's zero-point and 300 K vibrations. The sheet is cut from the 2H crystal, as r²SCAN+rVV10 relaxes that. Its edges are the free sheet's in HSE06, each moved as spin–orbit coupling moves r²SCAN's. The code is our DFT code, but for the crystal, the spin–orbit shifts and the glass's ε∞, which are VASP's.", "check_against_measurements": {"summary": "This method failed its check, against 20 barriers for holes by photoemission on MoS₂ and WS₂ of one or more layers. A change of insulator was 1.31 eV off (root mean square), where 0.5 was allowed and predicting no change gives 1.28. The values were 1.0 eV off, and the worst, one each of TiO₂ and ZnO, 2.5 eV. Three changes of channel on silica were 0.95 eV off, against 0.57. Six conduction edges by internal photoemission were from 0.4 eV too low to 1.4 eV too high. These figures are from before hydrogen was tethered to the anions in the melt. The channel's gap, which the barrier for electrons subtracts, is unchecked, as are the density, the permittivity and the bonds.", "properties": {}}, "known_limit": "Where our DFT code holds a lanthanide's 4f shell in the core, it uses pslibrary's PAW files with an added f projector. That projector was set by agreement with VASP, so a repeat in VASP isn't wholly independent.", "caveats": ["The barriers rest on the dipoles of the film's faces, which the potential and the assumed amount of hydrogen set, and the standard errors leave that out. The potential feels no long-range field, and nothing keeps a film unpolarised. So a stack's barriers are for the film's middle, between faces whose own can differ by 2 eV. An insulator that is grown on a sheet may meet it quite differently, and its screening of the sheet's gap isn't included.", "A stack has a gap if r²SCAN gives it over 0.3 eV at its one k-point. The others are averaged in, and the mean is unsound if they are the majority.", "The learned potential treated Dy as Y. DFT has Dy with its 4f shell in the core, so the edges leave out any 4f levels.", "By our own rule, a cell is partly crystallised if its cations' strongest Bragg peak is over half a perfect crystal's. Glassy ones have 0.15 to 0.4 of it, and some lie between.", "The hybrid's gaps of these glasses can miss those of real films by about 2 eV either way. Silica's is 9.9 eV against a measured 8.9 (Afanas'ev and Stesmans, 2000).", "The quick quench leaves defects in some films, such as molecules of water, or silicon with under four anions."], "this_stack": {"electron_barrier_ev": 3.769, "hole_barrier_ev": -0.125, "r2scan_gap_at_one_k_point_ev": 0.903}, "mean_of_all_stacks": {"electron_barrier_ev": 3.401, "hole_barrier_ev": 0.244, "percent_with_a_gap": 100.0}, "partly_crystallised": false, "strongest_bragg_peak_of_the_cations": 0.315, "closest_pair_across_without_hydrogen": {"atoms": "S–O", "angstrom": 2.92}, "hydrogens_on_no_anion": 0, "oxygens_with_two_or_more_hydrogens": 0, "quench_ps": 13.8, "structure_from_learned_potential": {"lattice_angstrom": [[11.0, 0.0, 0.0], [-5.5, 9.526, 0.0], [0.0, 0.0, 24.316]], "sites_fractional": [["Mo", 0.2014, 0.6831, 0.0572], ["S", 0.8667, 0.3514, 0.9938], ["S", 0.8656, 0.3482, 0.1207], ["Mo", 0.3656, 0.0148, 0.0561], ["S", 0.0356, 0.6856, 0.9953], ["S", 0.0346, 0.6838, 0.1216], ["Mo", 0.2015, 0.1828, 0.0572], ["S", 0.8697, 0.8497, 0.9932], ["S", 0.8645, 0.8497, 0.1206], ["Mo", 0.3659, 0.5154, 0.0555], ["S", 0.0356, 0.1819, 0.9934], ["S", 0.0328, 0.1824, 0.1205], ["Mo", 0.532, 0.8484, 0.0553], ["S", 0.1984, 0.516, 0.9921], ["S", 0.201, 0.5158, 0.1203], ["Mo", 0.5319, 0.3486, 0.0563], ["S", 0.1988, 0.0163, 0.9931], ["S", 0.2016, 0.0174, 0.1213], ["Mo", 0.6993, 0.6839, 0.0556], ["S", 0.3655, 0.3479, 0.9922], ["S", 0.3671, 0.3514, 0.1206], ["Mo", 0.8657, 0.0152, 0.0564], ["S", 0.5324, 0.6815, 0.991], ["S", 0.5321, 0.6828, 0.1189], ["Mo", 0.6979, 0.1814, 0.0562], ["S", 0.3649, 0.8482, 0.992], ["S", 0.3679, 0.8498, 0.1202], ["Mo", 0.8671, 0.5176, 0.0577], ["S", 0.532, 0.182, 0.9921], ["S", 0.5318, 0.1807, 0.12], ["Mo", 0.0344, 0.8513, 0.0581], ["S", 0.7008, 0.5159, 0.9933], ["S", 0.6992, 0.5196, 0.1192], ["Mo", 0.0341, 0.3497, 0.0566], ["S", 0.6991, 0.0165, 0.9922], ["S", 0.6978, 0.0147, 0.1199], ["Al", 0.2596, 0.8771, 0.687], ["Dy", 0.0834, 0.594, 0.4564], ["O", 0.3592, 0.4987, 0.5047], ["O", 0.4773, 0.7849, 0.5195], ["O", 0.4878, 0.2922, 0.4952], ["O", 0.6515, 0.127, 0.5193], ["O", 0.8004, 0.5747, 0.7514], ["O", 0.0662, 0.5432, 0.8084], ["O", 0.3955, 0.5716, 0.3142], ["Dy", 0.179, 0.1512, 0.6563], ["O", 0.1982, 0.7237, 0.6496], ["O", 0.5154, 0.4983, 0.7698], ["O", 0.3441, 0.5491, 0.8462], ["Dy", 0.9954, 0.6993, 0.8019], ["O", 0.7244, 0.5259, 0.4267], ["Dy", 0.5848, 0.9874, 0.3371], ["O", 0.6535, 0.3584, 0.2268], ["O", 0.4481, 0.9708, 0.6842], ["O", 0.7266, 0.1428, 0.6286], ["Dy", 0.2633, 0.9802, 0.3576], ["Dy", 0.2906, 0.7029, 0.8151], ["O", 0.1154, 0.0986, 0.3043], ["Dy", 0.5849, 0.9513, 0.5878], ["O", 0.4862, 0.0954, 0.3932], ["O", 0.1783, 0.6294, 0.5387], ["O", 0.2902, 0.1934, 0.7346], ["O", 0.6727, 0.6533, 0.5422], ["O", 0.2293, 0.102, 0.4256], ["O", 0.4879, 0.1229, 0.789], ["O", 0.791, 0.9483, 0.5524], ["Dy", 0.7779, 0.5335, 0.5115], ["O", 0.9887, 0.7127, 0.4998], ["O", 0.7536, 0.2954, 0.8341], ["O", 0.9307, 0.9773, 0.6861], ["Al", 0.3314, 0.6238, 0.5422], ["O", 0.1959, 0.9654, 0.6471], ["O", 0.713, 0.3884, 0.5842], ["Dy", 0.8102, 0.491, 0.6621], ["Dy", 0.2151, 0.6181, 0.3267], ["O", 0.3573, 0.2756, 0.5946], ["O", 0.3783, 0.969, 0.5545], ["O", 0.6806, 0.8458, 0.322], ["Dy", 0.5071, 0.1967, 0.5703], ["O", 0.0931, 0.0391, 0.5344], ["O", 0.1099, 0.3932, 0.2996], ["Dy", 0.568, 0.6674, 0.8423], ["Al", 0.6041, 0.3951, 0.2892], ["O", 0.2115, 0.1934, 0.8427], ["Dy", 0.8964, 0.9779, 0.3501], ["Dy", 0.6195, 0.3596, 0.7956], ["O", 0.9022, 0.5927, 0.8827], ["O", 0.6527, 0.5844, 0.6608], ["O", 0.6296, 0.5084, 0.8656], ["O", 0.9817, 0.2188, 0.5018], ["Dy", 0.4374, 0.947, 0.468], ["Dy", 0.2597, 0.044, 0.7981], ["O", 0.615, 0.8149, 0.6433], ["Dy", 0.9953, 0.0687, 0.8663], ["O", 0.2217, 0.8425, 0.4317], ["Dy", 0.541, 0.8353, 0.7213], ["Dy", 0.2664, 0.3387, 0.3244], ["Dy", 0.8005, 0.8022, 0.617], ["O", 0.6365, 0.3028, 0.707], ["O", 0.6875, 0.0734, 0.7391], ["O", 0.8464, 0.1553, 0.3615], ["Dy", 0.945, 0.4062, 0.8742], ["Dy", 0.8594, 0.607, 0.3534], ["O", 0.8763, 0.9464, 0.4375], ["Dy", 0.4953, 0.5036, 0.5928], ["O", 0.0009, 0.5246, 0.3732], ["O", 0.5242, 0.8465, 0.8158], ["Dy", 0.8976, 0.1815, 0.6903], ["Dy", 0.1364, 0.7982, 0.5779], ["Al", 0.8893, 0.9292, 0.7552], ["O", 0.6576, 0.5726, 0.3082], ["Al", 0.5633, 0.1251, 0.722], ["Dy", 0.872, 0.2998, 0.5696], ["O", 0.0075, 0.1876, 0.6094], ["O", 0.7021, 0.1405, 0.2686], ["O", 0.5534, 0.6558, 0.4086], ["O", 0.9551, 0.4077, 0.6527], ["O", 0.133, 0.3213, 0.7112], ["O", 0.3418, 0.3731, 0.4099], ["O", 0.3537, 0.8581, 0.3194], ["O", 0.9997, 0.8406, 0.3645], ["Dy", 0.6712, 0.8061, 0.4747], ["Dy", 0.8906, 0.3379, 0.307], ["O", 0.8956, 0.0755, 0.7872], ["Dy", 0.2684, 0.2503, 0.4928], ["O", 0.343, 0.5638, 0.6083], ["O", 0.7111, 0.3692, 0.3369], ["O", 0.4349, 0.2861, 0.3151], ["Al", 0.6637, 0.6086, 0.7312], ["Al", 0.3824, 0.541, 0.4319], ["O", 0.7544, 0.8842, 0.8778], ["O", 0.3408, 0.6438, 0.7353], ["Dy", 0.8058, 0.1744, 0.4488], ["O", 0.2038, 0.8357, 0.7557], ["O", 0.9186, 0.6891, 0.6126], ["Dy", 0.7084, 0.0714, 0.8295], ["O", 0.2042, 0.8425, 0.8605], ["O", 0.6214, 0.9557, 0.4279], ["O", 0.9892, 0.581, 0.2752], ["O", 0.7125, 0.7778, 0.7571], ["O", 0.882, 0.4034, 0.4883], ["Al", 0.966, 0.089, 0.5475], ["Dy", 0.5334, 0.319, 0.4039], ["Dy", 0.2792, 0.3674, 0.7808], ["Dy", 0.0513, 0.9065, 0.4555], ["O", 0.9075, 0.196, 0.8842], ["Al", 0.5728, 0.6631, 0.3341], ["Dy", 0.1873, 0.5279, 0.6702], ["O", 0.0019, 0.9064, 0.8006], ["O", 0.2639, 0.5949, 0.4149], ["H", 0.6378, 0.3935, 0.1932], ["H", 0.1109, 0.0799, 0.2654], ["H", 0.9806, 0.6015, 0.2374], ["H", 0.6565, 0.17, 0.2421], ["H", 0.9285, 0.6492, 0.9155], ["H", 0.7371, 0.888, 0.9165], ["H", 0.7151, 0.5325, 0.8857], ["H", 0.2001, 0.8449, 0.8999]]}, "structure_after_r2scan": {"lattice_angstrom": [[11.0, 0.0, 0.0], [-5.5, 9.526, 0.0], [0.0, 0.0, 24.316]], "sites_fractional": [["Mo", 0.2492, 0.7074, 0.0572], ["S", 0.915, 0.3761, 0.9927], ["S", 0.9144, 0.3735, 0.1209], ["Mo", 0.4154, 0.0408, 0.0563], ["S", 0.0833, 0.709, 0.9939], ["S", 0.0826, 0.7086, 0.1216], ["Mo", 0.2485, 0.2077, 0.0564], ["S", 0.9175, 0.8757, 0.9919], ["S", 0.9144, 0.875, 0.1206], ["Mo", 0.414, 0.5401, 0.0561], ["S", 0.0825, 0.2075, 0.9919], ["S", 0.0814, 0.2076, 0.1206], ["Mo", 0.5815, 0.8741, 0.0567], ["S", 0.2478, 0.5413, 0.992], ["S", 0.2483, 0.5399, 0.121], ["Mo", 0.5816, 0.3741, 0.0565], ["S", 0.2485, 0.0411, 0.9922], ["S", 0.2498, 0.0421, 0.121], ["Mo", 0.7485, 0.7083, 0.0559], ["S", 0.4149, 0.3737, 0.9917], ["S", 0.4142, 0.3744, 0.1204], ["Mo", 0.9148, 0.0417, 0.0562], ["S", 0.5801, 0.7063, 0.9919], ["S", 0.5813, 0.7068, 0.1204], ["Mo", 0.7475, 0.2071, 0.0561], ["S", 0.4148, 0.8735, 0.9922], ["S", 0.4159, 0.8749, 0.1212], ["Mo", 0.9152, 0.542, 0.0573], ["S", 0.5811, 0.2076, 0.9917], ["S", 0.5816, 0.2065, 0.1203], ["Mo", 0.0827, 0.8757, 0.0572], ["S", 0.7481, 0.5406, 0.993], ["S", 0.7491, 0.5434, 0.1204], ["Mo", 0.082, 0.3743, 0.0563], ["S", 0.7471, 0.0409, 0.9924], ["S", 0.7482, 0.0413, 0.1208], ["Al", 0.2493, 0.8711, 0.6858], ["Dy", 0.0653, 0.5846, 0.457], ["O", 0.3448, 0.49, 0.5065], ["O", 0.4581, 0.776, 0.5198], ["O", 0.4768, 0.2876, 0.4958], ["O", 0.635, 0.1191, 0.5202], ["O", 0.7875, 0.5666, 0.7515], ["O", 0.0572, 0.5347, 0.8027], ["O", 0.3772, 0.5627, 0.3151], ["Dy", 0.1651, 0.145, 0.6549], ["O", 0.1889, 0.7174, 0.6493], ["O", 0.5063, 0.4924, 0.7711], ["O", 0.3353, 0.5442, 0.8477], ["Dy", 0.9872, 0.6928, 0.7984], ["O", 0.7069, 0.512, 0.4247], ["Dy", 0.5677, 0.9815, 0.3386], ["O", 0.606, 0.3634, 0.2204], ["O", 0.4375, 0.9626, 0.6841], ["O", 0.7113, 0.1358, 0.6293], ["Dy", 0.2433, 0.9681, 0.3591], ["Dy", 0.2823, 0.6963, 0.8141], ["O", 0.0979, 0.0908, 0.3077], ["Dy", 0.569, 0.9436, 0.5878], ["O", 0.4704, 0.0871, 0.3936], ["O", 0.1582, 0.6152, 0.54], ["O", 0.2832, 0.1911, 0.7335], ["O", 0.6597, 0.6465, 0.5423], ["O", 0.2177, 0.0905, 0.4287], ["O", 0.4781, 0.1151, 0.7888], ["O", 0.7727, 0.9404, 0.5528], ["Dy", 0.7577, 0.521, 0.5095], ["O", 0.9697, 0.7011, 0.5009], ["O", 0.7449, 0.2895, 0.8328], ["O", 0.9168, 0.9717, 0.6851], ["Al", 0.3142, 0.6145, 0.5434], ["O", 0.1842, 0.9599, 0.6477], ["O", 0.6999, 0.3808, 0.5841], ["Dy", 0.7978, 0.4839, 0.6612], ["Dy", 0.1989, 0.6102, 0.3281], ["O", 0.3406, 0.2659, 0.593], ["O", 0.3627, 0.9605, 0.5552], ["O", 0.6613, 0.8389, 0.3239], ["Dy", 0.4939, 0.1894, 0.5703], ["O", 0.0745, 0.0289, 0.5355], ["O", 0.0935, 0.3869, 0.2981], ["Dy", 0.5594, 0.6598, 0.8405], ["Al", 0.5827, 0.3931, 0.2888], ["O", 0.2006, 0.1863, 0.8412], ["Dy", 0.8775, 0.9684, 0.3519], ["Dy", 0.6069, 0.3519, 0.7948], ["O", 0.9088, 0.5896, 0.883], ["O", 0.6378, 0.5755, 0.6604], ["O", 0.6302, 0.5082, 0.8674], ["O", 0.9609, 0.2079, 0.5019], ["Dy", 0.4201, 0.9385, 0.4688], ["Dy", 0.25, 0.0388, 0.7957], ["O", 0.5997, 0.8051, 0.6428], ["Dy", 0.9837, 0.0588, 0.8638], ["O", 0.203, 0.829, 0.4321], ["Dy", 0.5294, 0.8275, 0.7203], ["Dy", 0.2457, 0.33, 0.3275], ["Dy", 0.7853, 0.7936, 0.6159], ["O", 0.6243, 0.2958, 0.7077], ["O", 0.6761, 0.0646, 0.7391], ["O", 0.8276, 0.1456, 0.3621], ["Dy", 0.9392, 0.3991, 0.8687], ["Dy", 0.8431, 0.5985, 0.3527], ["O", 0.8584, 0.9341, 0.4383], ["Dy", 0.4808, 0.4953, 0.592], ["O", 0.9806, 0.5111, 0.3734], ["O", 0.515, 0.8397, 0.8164], ["Dy", 0.8848, 0.1753, 0.6887], ["Dy", 0.1208, 0.7891, 0.5781], ["Al", 0.8766, 0.9214, 0.7536], ["O", 0.6428, 0.5712, 0.3084], ["Al", 0.5537, 0.118, 0.7212], ["Dy", 0.8576, 0.2923, 0.5695], ["O", 0.9933, 0.1813, 0.6088], ["O", 0.6839, 0.1342, 0.2676], ["O", 0.5346, 0.6448, 0.41], ["O", 0.9415, 0.399, 0.6531], ["O", 0.1201, 0.312, 0.7111], ["O", 0.3231, 0.3611, 0.4123], ["O", 0.3376, 0.8493, 0.3211], ["O", 0.985, 0.8329, 0.3658], ["Dy", 0.653, 0.7981, 0.4756], ["Dy", 0.8754, 0.3286, 0.3094], ["O", 0.8821, 0.0658, 0.7877], ["Dy", 0.2549, 0.2401, 0.4953], ["O", 0.3294, 0.5559, 0.6094], ["O", 0.6931, 0.3631, 0.332], ["O", 0.4158, 0.2831, 0.3165], ["Al", 0.6521, 0.6014, 0.7304], ["Al", 0.3644, 0.5296, 0.4338], ["O", 0.7459, 0.8744, 0.8788], ["O", 0.3312, 0.6325, 0.7361], ["Dy", 0.7875, 0.1699, 0.4497], ["O", 0.194, 0.8292, 0.7548], ["O", 0.9084, 0.6852, 0.6162], ["Dy", 0.6958, 0.063, 0.8282], ["O", 0.1942, 0.835, 0.8591], ["O", 0.6047, 0.9479, 0.4288], ["O", 0.9749, 0.576, 0.2756], ["O", 0.6998, 0.7704, 0.7563], ["O", 0.8632, 0.3933, 0.4876], ["Al", 0.9482, 0.0799, 0.5474], ["Dy", 0.5136, 0.3084, 0.4036], ["Dy", 0.2689, 0.3613, 0.779], ["Dy", 0.0337, 0.8962, 0.4567], ["O", 0.9, 0.1893, 0.886], ["Al", 0.5541, 0.6561, 0.3358], ["Dy", 0.1735, 0.5199, 0.6705], ["O", 0.9905, 0.8991, 0.7989], ["O", 0.2435, 0.5795, 0.4155], ["H", 0.5855, 0.4169, 0.1948], ["H", 0.0933, 0.0749, 0.2686], ["H", 0.969, 0.6007, 0.2381], ["H", 0.6335, 0.1613, 0.2426], ["H", 0.954, 0.6548, 0.9127], ["H", 0.7225, 0.8809, 0.9165], ["H", 0.719, 0.5346, 0.8851], ["H", 0.1896, 0.8374, 0.8986]]}, "definitions": "The barrier for holes is the channel's valence edge less the insulator's, and that for electrons is the insulator's conduction edge less the channel's. By our own rule, the glass's valence edge passes over one filled level for every 20 anions, which in oxides usually puts it 0.2 to 0.7 eV under the highest, and with nitrogen can put it further. Its conduction edge passes over up to as many empty levels that are spread over fewer than ten atoms.", "run_times": ["r²SCAN and HSE06 on the channel in our DFT code, 2 runs (3 to 12 atoms): 8 to 30 s each on 16 vCPUs (AMD EPYC, Intel Xeon).", "melt, quench and vibrations of the glass with PET-MAD, 6 runs (100 atoms): 2,158 to 2,478 s each on 4 vCPUs (AMD EPYC).", "r²SCAN relaxation of the glass in our DFT code, 6 runs (100 atoms): 211 to 619 s each on 16 vCPUs (AMD EPYC).", "levels of the glass in our DFT code, once with HSE06 and twice with dielectric-dependent PBE0, 6 runs (100 atoms): 226 to 355 s each on 16 vCPUs (AMD EPYC, Intel Xeon).", "melt and quench of the film with PET-MAD, 16 runs (122 atoms): 1,691 to 2,180 s each on 4 vCPUs (AMD EPYC).", "relaxation of the sheet on the film with PET-MAD and D3, 16 runs (158 atoms): 403 to 738 s each on 4 vCPUs (AMD EPYC).", "r²SCAN+rVV10 relaxation of the stack in our DFT code, 15 runs (158 atoms): 76 to 154 s each on 16 vCPUs (AMD EPYC, Intel Xeon).", "r²SCAN+rVV10 relaxation of the stack in our DFT code, with no result as it stopped with an error, 2 runs: 87 to 173 s each on 16 vCPUs (AMD EPYC)."]}